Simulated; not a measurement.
{"formula": "K3Gd(C2O4)3·3H2O", "space_group": "P-1", "property": "effective masses", "method": {"name": "r²SCAN+rVV10 without spin–orbit coupling or phonons, as the bare bands' conductivity masses, averaged over each edge's carriers at 300 K", "program": "The DFT code and BoltzTraP2 26.3.1"}, "notes": ["A carrier's mass is the harmonic mean over directions.", "The distance to the next band is the least at one k-point, among the states within 0.1 eV of the edge.", "A density-of-states mass is that of one band with both spins which would hold as many carriers.", "Spin–orbit coupling on its heavy atoms can change the masses markedly.", "The moments are held in their order, which a real crystal may have lost at 300 K. Another order, even of nearly the same energy, can halve or double a heavy mass.", "Values are capped at 50 mₑ. A heavier mass is only rough, and the interpolation's noise can make it far too light.", "Coordinates of k are in the reciprocal axes of the conventional cell.", "The remaining notes are on the crystal's structure and ground state.", "The gap in r²SCAN+rVV10 is typically 20 to 30% too narrow, by our tests.", "r²SCAN+rVV10 can choose the wrong magnetic order, or give one to a crystal that really has none."], "caution": "Some of these results are doubtful; see the notes after them.", "structure": {"cell": {"a": 8.377, "b": 9.208, "c": 9.579, "alpha": 98.32, "beta": 90.16, "gamma": 96.03}, "sites": [["K", "2i", 0.0449, 0.3136, 0.3892], ["K", "2i", 0.2932, 0.139, 0.1115], ["K", "2i", 0.3443, 0.7888, 0.3012], ["Gd", "2i", 0.2317, 0.3561, 0.7771], ["H", "2i", 0.1377, 0.857, 0.9731], ["H", "2i", 0.2707, 0.1044, 0.5332], ["H", "2i", 0.2705, 0.7604, 0.9955], ["H", "2i", 0.3751, 0.2415, 0.4987], ["H", "2i", 0.377, 1.0121, 0.7943], ["H", "2i", 0.4265, 0.8846, 0.6869], ["C", "2i", 0.0342, 0.4588, 0.0566], ["C", "2i", 0.0343, 0.9227, 0.322], ["C", "2i", 0.0703, 0.0238, 0.7906], ["C", "2i", 0.3248, 0.6143, 0.6002], ["C", "2i", 0.4706, 0.5772, 0.0002], ["C", "2i", 0.4928, 0.5789, 0.6493], ["O", "2i", -0.0018, 0.7906, 0.3433], ["O", "2i", 0.0126, 0.5087, 0.8194], ["O", "2i", 0.0263, 0.9039, 0.8311], ["O", "2i", 0.1304, 0.3668, 0.0162], ["O", "2i", 0.146, 0.0111, 0.3791], ["O", "2i", 0.1954, 0.1088, 0.8326], ["O", "2i", 0.2128, 0.5094, 0.5967], ["O", "2i", 0.2127, 0.838, 0.0456], ["O", "2i", 0.3091, 0.7389, 0.5703], ["O", "2i", 0.3375, 0.1912, 0.5791], ["O", "2i", 0.3497, 0.5846, 0.9254], ["O", "2i", 0.3891, 0.327, 0.3536], ["O", "2i", 0.4521, 0.3151, 0.9246], ["O", "2i", 0.47, 0.9636, 0.7607], ["O", "2i", 0.4942, 0.4548, 0.6894]], "relaxed_in": "r²SCAN+rVV10", "starting_structure": "a calculated one from the Materials Project"}, "values": {"electron_mass_mₑ": 26, "electron_masses_by_direction_mₑ": {"along c": 10, "along a": "over 50", "normal to the ac plane": "over 50"}, "electron_density_of_states_mass_mₑ": 11, "effective_density_of_conduction_states_at_300_K_per_cm3": 9e+20, "conduction_bottom_at": "zone-boundary point k = (0, 0, 0.5)", "distance_to_the_next_conduction_band_of_its_spin_eV": 0.32, "distance_to_the_conduction_bottom_of_the_other_spin_eV": 0.01, "hole_mass_mₑ": 24, "hole_masses_by_direction_mₑ": {"at 7° from [01−1]": 13, "at 12° from the normal to the bc plane": 32, "at 11° from [011]": "over 50"}, "hole_density_of_states_mass_mₑ": 10, "effective_density_of_valence_states_at_300_K_per_cm3": 8.3e+20, "valence_top_at": "zone-boundary point k = (0, 0.5, 0)", "distance_to_the_next_valence_band_of_its_spin_eV": 0.0, "distance_to_the_valence_top_of_the_other_spin_eV": 0.0}, "ground_state": {"method": "r²SCAN+rVV10", "program": "dft", "energy_above_hull_meV_per_atom": 50, "magnetic_order": "ferromagnetic", "kind_of_order_is_decided_in_this_method": false}, "notes_on_the_results": {"notes": ["Electrons, whose edge lies at the zone-boundary point k = (0, 0, 0.5): 10.4 mₑ along c, 60 along a and 2900 normal to the ac plane, with a harmonic mean of 26.5. Their density-of-states mass, that of one band with both spins which would hold as many carriers as all their valleys do, is 10.8 mₑ. At the edge's own wavevector, the next band of its spin lies 0.45 eV higher. Among the states within 0.1 eV of the edge, that vertical distance falls to about 0.32 eV. The other spin's edge lies about 0.01 eV higher.", "Holes, whose edge lies at the zone-boundary point k = (0, 0.5, 0): 12.7 mₑ at 7° from [01−1], 32.1 at 12° from the normal to the bc plane and 59 at 11° from [011], with a harmonic mean of 23.7. Their density-of-states mass, that of one band with both spins which would hold as many carriers as all their valleys do, is 10.3 mₑ. At the edge's own wavevector, the next band of its spin lies 0.10 eV lower. Among the states within 0.1 eV of the edge, that vertical distance falls to zero. The other spin's edge lies at about the same level.", "The remaining notes are on the crystal's structure and ground state.", "The magnetic order is undecided, since the lowest states are too close to rank with confidence."], "on_the_method": {"known_error": "We have no test on magnets or on bands as narrow as its electrons' and holes', whose masses depend strongly on the functional, and whose real carriers often hop as small polarons."}}, "run_times": {"this_property": ["r²SCAN+rVV10 single point with band energies, 6 runs (62 atoms, 60 k-points, spin-polarised): from 1.8 min (bands at 46 k-points) to 4.2 min (bands at 237 k-points) on 16 vCPUs (AMD EPYC), summing to 21 min.", "BoltzTraP2, band interpolation and Boltzmann transport (62 atoms, 25 bands, 243 irreducible k-points): 4 s on 4 vCPUs (AMD EPYC).", "Together these used 5.5 vCPU-hours."]}}